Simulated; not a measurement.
{"formula": "Dy3Ga5O12", "space_group": "Ia-3d", "property": "the electronic and static permittivities, Born charges and optical vibrations at Γ", "method": {"name": "the dielectric response, starting from the crystal as relaxed in r²SCAN", "program": "our DFT code", "run_in": "r²SCAN", "as_run": ["Our DFT code calculated the response to a field and the vibrations at Γ by perturbation theory in r²SCAN, for the relaxed crystal."], "by_quantity": ["birefringence: r²SCAN, of the electrons alone, at long wavelengths; in size", "refractive index: r²SCAN, of the electrons alone, at long wavelengths"], "in_general": "Perturbation theory gives the electronic permittivity and, except in most magnets, the Born charges. Where it can't take the ground state's functional, another stands in. Harmonic vibrations give the ions' part. Against measurements, r²SCAN's electronic permittivity was typically 5% off (HSE06's 2%), at worst 31% high or 66% low, and the top frequency 3%. Across 120 crystals, r²SCAN's static permittivity was typically 4% off below 20, and 21% above. Our DFT code gives the electrons' response and force constants. A repeat uses VASP. Our own scripts take slopes where runs give only forces or Berry phases, impose symmetry and sum rules, find the modes, and apply Gonze and Lee's formulas.", "caveats": ["Our PAW files hold the 4f electrons of Dy in the core, as those of a trivalent ion, so its 4f moments and levels are left out unless a method treats that shell by name."]}, "notes": ["Our DFT code calculated the response to a field and the vibrations at Γ by perturbation theory in r²SCAN, for the relaxed crystal."], "values": {"electronic_permittivity": 3.85, "static_permittivity": 12.6, "refractive_index": 1.963, "birefringence": 0, "lowest_optical_vibration_at_Γ_in_cm⁻¹": 84, "highest_vibration_at_Γ_without_the_longitudinal_shift_in_cm⁻¹": 749, "highest_vibration_at_Γ_with_the_longitudinal_shift_in_cm⁻¹": 749}, "structure": {"cell": {"a": 12.267}, "sites": [["Dy", "24c", 0.125, 0, 0.25], ["Ga", "16a", 0, 0, 0], ["Ga", "24d", 0.375, 0, 0.25], ["O", "96h", 0.0276, 0.0556, 0.6499]], "relaxed_in": "r²SCAN", "starting_structure": "a measured one from the Crystallography Open Database"}, "notes_on_the_results": {"notes": ["Electronic permittivity ε∞, with the ions held: 3.85. Well below the gap and above the vibrations, the mean gives a refractive index of 1.963.", "Born charges in e, as means over directions: Dy +3.81, Ga1 +3.33, Ga2 +2.78 (principal values +2.60, +2.60 and +3.14), O −2.20 (principal values −2.52, −2.09 and −2.00).", "Static permittivity, with the ions free and the cell held: 12.6. Of the 8.78 that the ions add to the mean, 3.38 comes from the vibration at 310 cm⁻¹ (kinetic energy 73% O and 20% Ga), 1.27 from that at 367 cm⁻¹ (75% O and 24% Ga) and 0.89 from that at 374 cm⁻¹ (73% O and 27% Ga). The lowest vibration that adds 0.1 or more is at 108 cm⁻¹ (62% Ga, 24% Dy and 14% O), and adds 0.73. The polar vibrations' mean frequency, weighted by what each adds and taken over inverse squares, is 230 cm⁻¹.", "Optical vibrations at Γ, without the longitudinal shift, run from 84 to 749 cm⁻¹, and number 237. The lowest one's kinetic energy is 82% Dy and 11% Ga, and the highest one's 90% O. With the field that a long polar wave brings, the polar vibrations reach 715 cm⁻¹ at most, so the highest frequency is still the 749 of one that isn't polar."]}, "run_times": {"this_calculation": ["Our DFT code, r²SCAN DFPT Γ-point phonons, permittivity and Born charges with their ground state (80 atoms, 3×3×3 k-mesh): 1.7 h on 16 vCPUs (Intel Xeon)."]}}